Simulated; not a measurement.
{"formula": "LaYCu2O2Se2", "space_group": "P4mm", "property": "Seebeck coefficient against doping and temperature", "of": {"carriers": "holes"}, "method": {"name": "Boltzmann equation at a constant relaxation time, on r²SCAN's bands with spin–orbit coupling", "program": "The DFT code and BoltzTraP2 26.3.1", "known_error": "In our only tests with gaps over 1 eV in r²SCAN, on three oxides and TiCoSb, whose gaps reach 2.2 eV, it fell short of all 14 measured coefficients, typically by a third. Our checks add no k-points between the lines that a note describes, so a value can occasionally be off by several times what they show, above all where many bands cross near an edge, as in a supercell."}, "notes": ["Each mass is that of one parabolic band with as many holes and the same conductivity or Seebeck coefficient.", "The values without an axis are for grains of all orientations side by side.", "While one sign of carrier conducts, the coefficient depends on how the relaxation time changes with energy, and not on its length. The second set of values has scattering in proportion to the density of states, which in doped crystals missed measurements by more, nearly always falling short, and sometimes had the wrong sign.", "The highest power factor is sought among the dopings of 10¹⁷ to 10²¹ per cm³ that give the coefficient the carriers' own sign, and leave the Fermi level within 0.5 eV of the gap.", "Doping only moves the Fermi level in the static crystal's bands, which is crude at 10²¹ per cm³. Phonon drag and polarons are left out, and whether the crystal can be so doped or so heated isn't calculated.", "The remaining notes are on the crystal's structure and ground state.", "r²SCAN binds monovalent Cu in oxides too weakly against divalent Cu and the metal, by about 0.1 eV for each Cu atom in our test against measurement. So it makes Cu₂O unstable against CuO and Cu, though the real one is stable.", "r²SCAN puts Cu's and Ag's filled d levels too high, so such a compound's gap is typically 0.6 to 1.1 eV too narrow, and can close."], "values": {"net_doping_per_cm3": [1e+18, 1e+19, 1e+20, 1e+21], "seebeck_coefficient_microvolt_per_K": {"300 K": [522, 329, 170, 64], "600 K": [657, 460, 271, 114], "900 K": [721, 523, 328, 150]}, "seebeck_coefficient_with_scattering_by_density_of_states_microvolt_per_K": {"300 K": [421, 228, 76, 28], "600 K": [549, 353, 171, 59], "900 K": [627, 430, 239, 90]}, "seebeck_coefficient_by_axis_microvolt_per_K": {"a": {"300 K": [524, 332, 174, 67], "600 K": [662, 465, 276, 116], "900 K": [724, 526, 331, 151]}, "c": {"300 K": [503, 309, 139, 18], "600 K": [609, 411, 221, 72], "900 K": [677, 479, 285, 127]}}, "conductivity_over_relaxation_time_1e18_per_ohm_m_s": {"300 K": [0.028, 0.28, 2.5, 18], "600 K": [0.021, 0.21, 2.0, 16], "900 K": [0.018, 0.18, 1.7, 15]}, "conductivity_over_relaxation_time_by_axis_1e18_per_ohm_m_s": {"a": {"300 K": [0.037, 0.37, 3.3, 25], "600 K": [0.029, 0.29, 2.8, 24], "900 K": [0.025, 0.25, 2.4, 21]}, "c": {"300 K": [0.0096, 0.094, 0.77, 2.8], "600 K": [0.0055, 0.054, 0.49, 2.5], "900 K": [0.0036, 0.036, 0.34, 2.2]}}, "undoped_seebeck_coefficient_microvolt_per_K": {"900 K": -531}, "undoped_seebeck_coefficient_with_scattering_by_density_of_states_microvolt_per_K": {"900 K": -901}, "undoped_seebeck_coefficient_by_axis_microvolt_per_K": {"a": {"900 K": -475}, "c": {"900 K": -833}}, "undoped_conductivity_over_relaxation_time_1e18_per_ohm_m_s": {"900 K": 0.00018}, "undoped_conductivity_over_relaxation_time_by_axis_1e18_per_ohm_m_s": {"a": {"900 K": 0.00023}, "c": {"900 K": 8.5e-05}}, "undoped_carriers_of_each_sign_per_cm3": {"900 K": 2400000000000000.0}, "fermi_level_below_the_valence_band_top_eV": {"300 K": [-0.08, -0.02, 0.05, 0.19], "600 K": [-0.25, -0.13, 0.0, 0.17], "900 K": [-0.44, -0.26, -0.08, 0.14]}, "conductivity_mass_in_electron_masses": {"300 K": [1.0, 1.0, 1.1, 1.6], "600 K": [1.3, 1.3, 1.4, 1.7], "900 K": [1.6, 1.6, 1.6, 1.9]}, "seebeck_mass_in_electron_masses": {"300 K": [1.2, 1.3, 1.6, 2.2], "600 K": [1.8, 1.8, 1.9, 2.1], "900 K": [1.9, 1.9, 2.0, 2.0]}, "highest_power_factor_over_relaxation_time_1e10_W_per_m_K2_s": {"300 K": 8.8, "600 K": 23, "900 K": 34}, "doping_at_that_power_factor_per_cm3": {"300 K": 4e+20, "600 K": 6e+20, "900 K": 8e+20}, "seebeck_coefficient_at_that_power_factor_microvolt_per_K": {"300 K": 106, "600 K": 145, "900 K": 164}, "gap_of_these_bands_eV": 1.66}, "structure": {"cell": {"a": 3.966, "c": 8.777}, "sites": [["La", "1a", 0, 0, 0], ["Y", "1b", 0.5, 0.5, 0.2681], ["Cu", "2c", 0.5, 0, 0.6329], ["O", "2c", 0.5, 0, 0.1476], ["Se", "1a", 0, 0, 0.461], ["Se", "1b", 0.5, 0.5, 0.8084]], "relaxed_in": "r²SCAN", "starting_structure": "a calculated one from the Open Quantum Materials Database"}, "ground_state": {"method": "r²SCAN", "program": "dft", "energy_above_hull_meV_per_atom": 19, "magnetic_order": "none"}, "notes_on_the_results": {"notes": ["The bands have a gap of 1.66 eV, against a gap of 1.72 eV without spin–orbit coupling. r²SCAN puts empty f bands too low and filled ones too high, so these results would be unreliable if the narrow f bands of La lay near a band edge, which this calculation doesn't tell.", "Within 0.3 eV of their top, the valence bands have maxima at Γ (one valley) and at Γ (one valley, 0.10 eV lower).", "The sums count the calculated bands' states within 1.2 eV of the band edges, with BoltzTraP2's limit on the Fermi function's argument (fd._FD_XMAX) set to 60. For the second set, our script finds the mean squared velocity at each energy in bins of 0.005 meV, on up to eight randomly shifted k-meshes.", "BoltzTraP2 interpolated the bands from 342 k-points that symmetry leaves distinct, and misses further points near the edges by about 1 meV. The crystal's lattice planes lie up to 8.8 Å apart, so each k-point near a band edge was put on a line of 12 across the zone, at right angles to those planes. As a check, the sums were repeated with lines of half as many, and with a Fourier series that is smoother from one line to the next, each time with other random shifts. That changes the given tables of Seebeck coefficients and conductivities by 1% or less, with a coefficient's size taken as at least 86 μV/K and at most 500.", "The undoped values hang on the gap, and the coefficient above all on the assumption that electrons and holes have the same relaxation time. At 900 K they hold only for a perfect crystal, since a real one's defects can outnumber so few carriers. At 300 and 600 K so few carriers cross the gap that they aren't given."]}, "run_times": {"this_property": ["r²SCAN+SOC single point with band energies, 3 runs (8 atoms, 64 k-points): from 11 s (bands at 46 k-points) to 16 s (bands at 60 k-points) on 16 vCPUs (AMD EPYC), summing to 41 s.", "r²SCAN+SOC single point with band energies (8 atoms, 64 k-points, bands at 226 k-points): 4.7 min on 4 vCPUs (Intel Xeon).", "BoltzTraP2, band interpolation and Boltzmann transport, 3 runs (8 atoms, 14 bands): from 14 s (342 irreducible k-points) to 17 s (235 irreducible k-points) on 4 vCPUs (AMD EPYC), summing to 48 s.", "BoltzTraP2, band interpolation and search for valleys (8 atoms, 14 bands, 122 irreducible k-points): 5 s on 4 vCPUs (AMD EPYC).", "Together these used 33 vCPU-minutes."]}}